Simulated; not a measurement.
{"formula": "LaGaO3", "space_group": "R-3c", "property": "point defect", "of": {"defect": "O vacancy"}, "method": {"name": "HSE06 supercell at one k-point, with the atoms held where r²SCAN left them after a search in PBEsol, and corrected for its size", "program": "VASP 6.6.1, with our DFT code for the band gap and the permittivities, and pydefect 0.10.1 for the correction", "known_error": "Seven anion vacancies' levels were 0.5 eV from measured ones on average."}, "notes": ["Charges from +2 to −2 were calculated, in a supercell of 60 atoms whose images lie 9.5 Å apart. There, at one mean-value k-point, away from Γ, VASP relaxed 13 defect structures with PBEsol, and then, with r²SCAN, the best at each charge that the defect held. A relaxation stops, often at its first step in the second functional, once it is predicted to gain under 4 meV more in the first or 8 meV in the second, and that gain is counted. One that runs out of steps may have up to 50 meV left. The size correction (after Kumagai and Oba) uses a static permittivity of 25 to 42 by axis.", "The remaining notes are on the crystal's structure and ground state.", "The gap in r²SCAN is typically 20 to 30% too narrow, by our tests."], "caution": "Some of these results are doubtful; see the notes after them.", "values": {"host_band_gap_eV": 5.47, "stable_charges": [2, 1, 0, -2], "transition_levels": [{"charges": "+2/+1", "above_valence_band_eV": 3.44, "below_conduction_band_eV": 2.03}, {"charges": "+1/0", "above_valence_band_eV": 3.45, "below_conduction_band_eV": 2.02}, {"charges": "0/-2", "above_valence_band_eV": 5.03, "below_conduction_band_eV": 0.44}]}, "structure": {"cell": {"a": 5.531, "c": 13.351}, "sites": [["La", "6a", 0, 0, 0.25], ["Ga", "6b", 0, 0, 0], ["O", "18e", 0.4389, 0, 0.25]], "relaxed_in": "r²SCAN", "starting_structure": "a calculated one from the Materials Project"}, "ground_state": {"method": "r²SCAN", "program": "our DFT code", "energy_above_hull_meV_per_atom": 0, "magnetic_order": "none"}, "notes_on_the_results": {"notes": ["VASP then ran HSE06 on five of the defect's structures and on the perfect cell, with the atoms held. Those are the states that were stable in r²SCAN or might become so, and the hybrid hasn't tested any other charge. The valence-band top is the perfect cell's highest level, moved by r²SCAN's step from its k-point to the true top, and the gap of 5.5 eV is HSE06's by our DFT code.", "As the Fermi level rises through the gap, the defect's charge goes from +2 to +1, then 0, then −2. (+2/+1) lies 3.44 eV above the valence-band top and 2.03 eV below the conduction-band bottom. (+1/0) lies 3.45 eV above the valence-band top and 2.02 eV below the conduction-band bottom. (0/−2) lies 5.03 eV above the valence-band top and 0.44 eV below the conduction-band bottom. It takes more than one electron at once (negative U), and there the charge −1 lies 0.17 eV higher.", "Counting from the valence-band top, the study from r²SCAN's energies, in the same gap, has (+2/+1) at 3.38 eV; (+1/0) at 3.44 eV; (0/−2) at 5.01 eV.", "At a charge of +2, its 2 nearest Ga (at first 1.98 Å away) move about 0.15 Å outwards. At a charge of +1, with one unpaired electron and 53% of the atoms' spin on two Ga, one La and three O, its 2 nearest Ga (at first 1.98 Å away) move about 0.05 Å outwards. At a charge of 0, its 2 nearest Ga (at first 1.98 Å away) move about 0.2 Å inwards. At a charge of −2, its 2 nearest Ga (at first 1.98 Å away) move about 0.25 Å inwards.", "Much of the conduction-band bottom lies on La, whose 4f levels r²SCAN misplaces, so the defect's levels are less sure than usual.", "The charge +1 is stable by only 0.01 eV, which is within this method's error, so it may not be stable at all. HSE06 often makes so wide a gap too narrow, by a few tenths of an eV or, in the widest, by over 2 eV, so levels may lie further from one edge or both than is given, and one just inside the true gap may be missed.", "Another form of this crystal is 1 meV per atom lower, so this one may be unstable to a distortion that this supercell can't hold."]}, "run_times": {"this_property": ["Our DFT code, r²SCAN single point (10 atoms, 80 k-points): 5 s on 4 vCPUs (AMD EPYC).", "Our DFT code, HSE06 single point with band energies (10 atoms, 50 k-points, bands at 1 k-point): 29 s on 16 vCPUs (AMD EPYC).", "Our DFT code, r²SCAN single point with band energies (10 atoms, 243 k-points, bands at 4 k-points): 6 s on 4 vCPUs (AMD EPYC).", "Our DFT code, r²SCAN DFPT Γ-point phonons, permittivity and Born charges with their ground state (10 atoms, 80 k-points, further k-points of its own for the field's response): 20 s on 16 vCPUs (AMD EPYC).", "pydefect, finite-size charge corrections, 18 runs: 2 to 3 s each on 4 vCPUs (AMD EPYC), summing to 40 s.", "Its runs, timed or not, include those on the perfect crystal, and the semilocal search for the defect's structures."]}}